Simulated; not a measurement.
{"formula": "Rb2C2O4", "space_group": "P2_1/c", "property": "orbital make-up of the electronic states", "method": {"name": "r²SCAN, with Löwdin's projections of the states", "program": "our DFT code", "known_error": "In our tests on 61 crystals, our DFT code and VASP agreed within 0.05 eV on a centre and 1 point on a share nine times in ten, but another choice of orbitals often changes a share by 10 to 60% of itself, and typically moves a centre by 0.1 eV, or by 0.3 for an early metal's d and 0.7 for a metal's p."}, "notes": ["Our DFT code projects the states on free atoms' orbitals, made orthogonal by Löwdin's method, and our own script averages over energy, so counts and shares are approximate.", "A shell's centre is the mean energy of the middle 80% of its filled states, over all its element's atoms, and its marks are the means around their 10% and 90% points. Its count includes its share of the bonds, so a formally empty shell has one too.", "Energies are from the valence-band top, and states are counted down to −12 eV, or −17 for Rb 4p. A shell may have gaps between its marks, so its centre is a mean and needn't be a level. Weight in a distant band can pull a mark far out, and the centre too.", "The shares of the highest filled and the lowest empty state are means over any states that are degenerate with them. Those within 0.3 eV can differ, since a flatter band nearby can outweigh that state.", "The rest of the states lies in shells that aren't named, such as most elements' outer s, or in no orbital, as between the atoms. Most metals' empty p shells aren't projected on, so their neighbours' counts and shares take in part of that weight.", "These states are calculated without spin–orbit coupling, which would split Rb 4p.", "The remaining notes are on the crystal's structure and ground state.", "The gap in r²SCAN is typically 20 to 30% too narrow, by our tests."], "caution": "Some of these results are doubtful; see the notes after them.", "structure": {"cell": {"a": 6.292, "b": 10.405, "c": 8.268, "beta": 98.48}, "sites": [["Rb", "4e", 0.2137, 0.2026, 0.0214], ["Rb", "4e", 0.2675, 0.5844, 0.1642], ["C", "4e", 0.1889, 0.5561, 0.775], ["C", "4e", 0.333, 0.6089, 0.6572], ["O", "4e", 0.0395, 0.6282, 0.8061], ["O", "4e", 0.2328, 0.054, 0.3354], ["O", "4e", 0.2666, 0.6015, 0.5065], ["O", "4e", 0.493, 0.1588, 0.7766]], "relaxed_in": "r²SCAN", "starting_structure": "a calculated one from the Materials Project"}, "values": {"filled_shells": {"Rb 4p": {"electrons_per_atom": 6.0, "centre_eV": -9.37, "lower_mark_eV": -9.7, "upper_mark_eV": -8.8}, "C 2p": {"electrons_per_atom": 1.9, "centre_eV": -6.5, "lower_mark_eV": -10.9, "upper_mark_eV": -3.5}, "O 2p": {"electrons_per_atom": 4.8, "centre_eV": -3.16, "lower_mark_eV": -6.7, "upper_mark_eV": -0.7}}, "shares_within_0.3_eV_of_the_valence_band_top_percent": {"O 2p": 81, "C 2p": 8, "the rest": 10}, "shares_within_0.3_eV_of_the_conduction_band_bottom_percent": {"C 2p": 49, "O 2p": 40, "the rest": 11}, "shares_of_the_highest_filled_state_percent": {"O 2p": 82, "C 2p": 9, "the rest": 9}, "shares_of_the_lowest_empty_state_percent": {"C 2p": 44, "O 2p": 37, "the rest": 18}}, "ground_state": {"method": "r²SCAN", "program": "our DFT code", "energy_above_hull_meV_per_atom": 31, "magnetic_order": "none"}, "notes_on_the_results": {"notes": ["What a shell has below the lowest energy that is counted, as in the 2s bands of N, O and F, is left out, so its count can be short. That limit may run through a band here, so the marks and centres of C 2p may depend on it.", "The highest energy at which Rb 4p holds most of the states is −8.99 eV, and the next band begins 1.85 eV above that."]}, "run_times": {"this_property": ["Our DFT code, r²SCAN single point with density of states (32 atoms, 36 k-points, 378-point k-mesh for the density of states): 78 s on 16 vCPUs (AMD EPYC)."]}}